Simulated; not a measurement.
{"formula": "CsRb2CuO2", "space_group": "I4/mmm", "property": "spin–orbit splittings at the band edges", "method": {"name": "r²SCAN with spin–orbit coupling", "program": "dft", "known_error": "In our tests on 11 semiconductors with no atom heavier than tellurium, r²SCAN's split-off energies were typically 5% under the measured ones (in Carrier and Wei, arXiv:cond-mat/0403409), while its gaps are usually too narrow, and its spin splittings have had only one test against measurement (Sakano et al., arXiv:1205.3005)."}, "notes": ["The bands, and so the gap, were made self-consistent with spin–orbit coupling, with no atom moved.", "The crystal has an inversion, which with time reversal keeps every level twofold, so no band's spins are split.", "The remaining notes are on the crystal's structure and ground state.", "r²SCAN binds monovalent Cu in oxides too weakly against divalent Cu and the metal, by about 0.1 eV for each Cu atom in our test against measurement. So it makes Cu₂O unstable against CuO and Cu, though the real one is stable.", "r²SCAN+rVV10 puts Cu's and Ag's filled d levels too high, so such a compound's gap is typically 0.8 to 1.5 eV too narrow, and can close."], "values": {"r²SCAN_gap_without_the_coupling_eV": 1.72, "r²SCAN_gap_with_the_coupling_eV": 1.7, "valence_top_at": "Γ", "conduction_bottom_at": "Γ", "valence_spin_splitting_meV": 0, "valence_spin_splitting_coefficient_α_eV_Å": 0, "conduction_spin_splitting_meV": 0, "conduction_spin_splitting_coefficient_α_eV_Å": 0}, "structure": {"cell": {"a": 5.003, "c": 11.862}, "sites": [["Cs", "2a", 0, 0, 0], ["Rb", "4d", 0, 0.5, 0.25], ["Cu", "2b", 0, 0, 0.5], ["O", "4e", 0, 0, 0.3501]], "relaxed_in": "r²SCAN+rVV10", "starting_structure": "a calculated one, made by putting other elements into a structure from the Materials Project or the Crystallography Open Database and relaxing it with the learned potential PET-OMat"}, "ground_state": {"method": "r²SCAN+rVV10", "program": "dft", "energy_above_hull_meV_per_atom": 35, "magnetic_order": "none"}, "notes_on_the_results": {"notes": ["Without the coupling, neither edge is a threefold level that lies clear of the other bands, so no split-off energy is given.", "The remaining notes are on the crystal's structure and ground state.", "The crystal's relaxation began in space group I4mm with 6 atoms in the primitive cell, and ended within 0.03 Å of the higher symmetry of space group I4/mmm."]}, "run_times": {"this_property": ["r²SCAN single point, 2 runs (6 atoms): 3 s (75 k-points) and 13 s (256 k-points) on 4 vCPUs.", "r²SCAN single point with band energies, 2 runs (6 atoms, 75 k-points): 3 s (bands at 3 k-points) and 12 s (bands at 55 k-points) on 4 vCPUs.", "r²SCAN+SOC single point with band energies (6 atoms, 75 k-points, with a search for the band edges over many further k-points): 9 s on 16 vCPUs (Intel Xeon).", "Together these used 4.5 vCPU-minutes."]}}